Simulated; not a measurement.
{"step": "CH2C* → CHC* + H*", "face": "Al₃Ti(110)", "about": "Part of a network of reactions for the thermal atomic layer deposition of Al3Ti on itself. The slab was cut from the crystal at rev-vdW-DF2's lattice (a = 3.833, c = 8.610 Å), and is 8.1 Å thick, with its lowest 57% of atoms held and Al outermost. In rev-vdW-DF2 it had the lowest surface energy of 23 endings of 9 low-index faces that aren't polar, each in its smallest cell, at chemical potentials midway between those of the film's equilibria with its two neighbouring solids. In rev-vdW-DF2's tests of this slab with Cl, CO and an adatom, a finer k-mesh than the energies' moved an energy of adsorption by up to 0.03 eV (1.9%), a wider cell (where the site was the same) by 0.007 eV (0.5%), and more held layers by 0.07 eV (4.5%), where the percentages are of those energies' mean size.", "method": "Plane-wave PAW DFT in our DFT code. rev-vdW-DF2 made the structures and vibrations, from starts that learned potentials proposed, and r²SCAN+rVV10, optB88-vdW and RPBE are single points on those structures. optB88-vdW is close kin to rev-vdW-DF2, so their agreement shows little, and RPBE has no dispersion, so it binds large fragments too weakly. A star marks what is adsorbed. Each fragment is alone in its cell on a clean face, where a film that grows is crowded and rough. Energies are electronic, with no zero-point energy unless they say so. The slab is Al66Ti18, with its lowest 48 atoms held, in a cell of 1.40 nm² by 22.5 Å, with a dipole correction. Its k-mesh is 2×2 shifted for structures and 3×3 shifted for energies, which are extrapolated from a Gaussian smearing of 0.2 eV. Each energy had a search for lower electronic states. rev-vdW-DF2's also tested for a magnet, and the other methods have spin only where it found one. Wavenumbers are with the slab held still, so by the reduced mass the stretch of a bond to one of its atoms is too low, by up to about half where that atom is much the lighter. Reactants and products are each at their lowest found, and apart, from runs that aren't among those timed here. Atoms count as bonded within 1.22 times the sum of their covalent radii plus 0.1 Å, and hollows of different stacking aren't told apart.", "search": "The learned potential PET-MAD began 18 scans and 40 guesses with the bonds half made, and refined the lowest, which it also tried at 24 other places. Another learned potential climbed from 32 copies of the lowest tops. DFT tried 4 of the lowest paths, and a lower one may exist. Moves between sites and conformers are taken to be faster than the step. One calculator jumped between all these structures, which is the likely cause of any warning on its trajectory's energy.", "known_errors": ["Against 15 barriers of small molecules on Ru, Rh, Ir and NiAl, derived from measurements (three are those of functionals that match molecular beams, one of them RPBE), the mean absolute error was 0.41 eV (46% of the mean size) in rev-vdW-DF2, 0.50 (55%) in r²SCAN+rVV10, 0.35 (39%) in optB88-vdW and 0.16 (18%) in RPBE. On average rev-vdW-DF2 put the 7 from the gas 0.56 eV (77%) too low, the 5 splittings on the surface 0.29 eV (31%) too low and the 3 recombinations 0.28 eV (22%) too high. In rev-vdW-DF2, 29 differences between them of over 0.2 eV (0.87 on average) were 58% off, and 86% had the right sign. So rev-vdW-DF2 missed our pass mark (0.2 eV and 25%, with differences under 50% off and 85% right in sign). RPBE met it. Trends between faces are barely tested. No measured case had a halogen, a precursor or a large ligand, or was on Mo or a silicide.", "A random 162 steps were searched again on PET-MAD alone, about three times as hard and from another seed. In rev-vdW-DF2 its top was over 0.1 eV lower (about 14% of a typical barrier) in 24, and that much higher in 11. Only 10 of the lower ones were converged saddles that lead to the products, and those were at most 0.5 eV lower.", "As a test of the program alone, VASP made r²SCAN+rVV10 single points on the same structures for 1099 steps of smaller fragments without spin. Its barriers differed from our DFT code's by a mean 0.004 eV (0.6% of their mean size), and by at most 0.03."], "outcome": "The top is a saddle that was converged on DFT's forces, with a negative curvature along its mode. DFT relaxations from its two sides gave the structures before and after it. Those could stop at 0.05 eV/Å, so either may be a shelf and no true minimum.", "top_above_the_reactants_eV": {"rev-vdW-DF2": 1.21, "r²SCAN+rVV10": 1.26, "optB88-vdW": 1.23, "RPBE": 1.3, "range": "0.09 eV, 7% of their mean size (0.05 eV without RPBE)"}, "reaction_energy_eV": {"rev-vdW-DF2": 0.49, "r²SCAN+rVV10": 0.5, "optB88-vdW": 0.52, "RPBE": 0.69, "range": "0.20 eV, 36% of their mean size (0.03 eV without RPBE)", "signs": "agree"}, "rates": {"about": "By transition-state theory, at kT/h over the highest in free energy of the top and the two sides, with no tunnelling, diffusion or count of equivalent paths. Where two fragments meet, a constant is per site, and is to be multiplied by both coverages. The adsorbate's atoms vibrate harmonically on a rigid slab, with imaginary modes and those under 50 cm⁻¹ raised to that, which understates the entropy of what is loosely bound.", "°C": [200, 300, 400], "forward": {"rev-vdW-DF2_zero_point_change_to_the_top_eV": -0.18, "rev-vdW-DF2_prefactor_over_the_top_at_300_°C_per_s": "6.9e+12", "log10_rate_constant_per_s": {"rev-vdW-DF2": [1.7, 3.7, 5.1], "r²SCAN+rVV10": [1.2, 3.3, 4.8], "optB88-vdW": [1.6, 3.6, 5.0], "RPBE": [0.9, 3.0, 4.5], "range": [0.8, 0.7, 0.6], "range_without_RPBE": [0.5, 0.4, 0.3]}}, "backward": {"rev-vdW-DF2_zero_point_change_to_the_top_eV": -0.03, "rev-vdW-DF2_prefactor_over_the_top_at_300_°C_per_s": "1.4e+13", "log10_rate_constant_per_s": {"rev-vdW-DF2": [5.7, 7.1, 8.0], "r²SCAN+rVV10": [5.3, 6.8, 7.8], "optB88-vdW": [5.9, 7.2, 8.1], "RPBE": [7.0, 8.1, 8.9], "range": [1.7, 1.3, 1.1], "range_without_RPBE": [0.6, 0.4, 0.3]}}}, "in_rev-vdW-DF2": {"apart": {"CH2C*": "C to 2 Al and 1 Ti; C to 1 Ti", "CHC*": "C to 3 Al and 1 Ti; C to 2 Al and 1 Ti", "H*": "H to 2 Al and 1 Ti"}, "along_the_path": {"before": {"eV_against_the_top_on_the_structures_mesh": -1.2, "parting_C2–H4_Å": 1.1, "bonded": "C to 2 Al and 1 Ti; C to 1 Ti"}, "top": {"eV_against_the_top_on_the_structures_mesh": 0.0, "parting_C2–H4_Å": 1.82, "bonded": "C to 2 Al and 1 Ti (×2); H to 1 Al"}, "after": {"eV_against_the_top_on_the_structures_mesh": -0.52, "parting_C2–H4_Å": 3.01, "bonded": "C to 2 Al and 1 Ti (×2); H to 2 Al"}}, "at_the_top": {"bonds_to_the_slab_Å": {"C1–Al(s)": [1.95, 2.02], "C1–Ti(s)": [2.14], "C2–Ti(s)": [2.22], "C2–Al(s)": [2.28, 2.52], "H4–Al(s)": [1.68]}, "own_bonds_Å": {"C1–C2": 1.4, "C2–H3": 1.1}, "bader_charge_e": -2.75, "bader_charges_e": {"C1": -1.57, "C2": -0.72, "H3": 0.07, "H4": -0.53}, "work_function_eV": {"clean": 4.3, "with_it": 4.28}, "d_band_centre_of_the_bonded_atoms_when_clean_eV": 1.23, "largest_move_of_a_slab_atom_Å": 0.18, "wavenumbers_cm-1": "772i 231 285 402 427 438 578 826 992 1199 1516 2941", "structure_Å": "C1 0.00 0.00 0.68; C2 0.28 -1.35 0.94; H3 0.80 -1.67 1.85; H4 -1.07 -2.36 1.65; Ti(s) 0.06 -0.97 -1.24; Al(s) 1.46 1.28 0.12; Al(s) -1.41 1.22 0.10; Al(s) -1.40 -3.07 0.16; Al(s) 1.42 -3.03 -0.08"}}, "run_times": ["a search for a fragment's poses with the learned potential PET-MAD (88 atoms): 174 s on 16 vCPUs (Intel Xeon).", "a search for a step's saddles with the learned potential PET-MAD (88 atoms): 851 s on 16 vCPUs (AMD EPYC).", "rev-vdW-DF2 search for a saddle and its ends in our DFT code, with the learned potential PET-MAD choosing the steps, 2 runs (88 atoms): 241 to 1,643 s each on 16 vCPUs (AMD EPYC, Intel Xeon).", "rev-vdW-DF2 relaxation of a slab in our DFT code (84 atoms): 22 s on 16 vCPUs (AMD EPYC).", "rev-vdW-DF2 single point on a slab in our DFT code, with a search for lower electronic states, 3 runs (84 to 88 atoms): 23 to 390 s each on 16 vCPUs (AMD EPYC, Intel Xeon).", "r²SCAN+rVV10 single point on a slab in our DFT code, with a search for lower electronic states, 2 runs (84 to 88 atoms): 100 to 110 s each on 16 vCPUs (AMD EPYC).", "optB88-vdW single point on a slab in our DFT code, with a search for lower electronic states, 2 runs (84 to 88 atoms): 28 to 43 s each on 16 vCPUs (AMD EPYC).", "RPBE single point on a slab in our DFT code, with a search for lower electronic states, 2 runs (84 to 88 atoms): 31 to 39 s each on 16 vCPUs (AMD EPYC).", "searches for saddles and their ends with a learned potential, and not DFT (88 atoms): 23 s on one shared H100.", "rev-vdW-DF2 force constants of an adsorbate by finite differences in our DFT code (88 atoms): 201 s on 16 vCPUs (AMD EPYC)."]}